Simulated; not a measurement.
{"step": "Si–H + H on an anion → bare Si + H₂, in a cell of charge +1", "site": "a dangling bond on Si, backed by three Si", "place": "0.6 Å into the Si from interface 1, the upper (001) face of Si under HfSiO₄", "stack": "HfSiO₄ on Si(001)", "series": ["H that takes the H off one passivated site (at H114, a dangling bond on Si, backed by three Si) in a stack of HfSiO₄ on Si(001), by that H", "the step X–H + H on an anion → bare X + H₂, in a cell of charge +1 (X is the site's own atom), at the dangling bonds in a stack of HfSiO₄ on Si(001)"], "model": "The clean cell has 234 atoms and is 10.9 × 10.9 Å in the plane. It repeats 17 Å of Si and 16 Å of amorphous HfSiO₄, with no vacuum. The cell is a periodic stack of 17 Å of Si(001), at its own r²SCAN lattice in the plane, and 16 Å of amorphous HfSiO₄, of about 5.5 g/cm³. The channel's two faces have 24 Si–O and 4 Si–H bonds, and 2 Si–Si between their own atoms. The film has just enough oxygen to close every shell. The learned potentials NEP89 and PET-MAD melted the film and cooled it over about 160 ps, with restraints that kept the faces' chosen bonds, the layers and a small dipole, and kept it from crystallising. It was chosen from several such quenches for a clean gap and a weak field in the channel, in r²SCAN. r²SCAN made and undid 24 defects in it, to let it settle, and relaxed its atoms and its period. A real interface has many local structures, and this is only one model.", "method": "Plane-wave PAW DFT in our DFT code, with waves that fade out about a cutoff of 510 eV and end at 561, the one k-point (¼, ¼, ¼) and 0.01 eV of Gaussian smearing. A model of springs sketched routes for this step, with its possible partners and the sides from which they meet. A learned potential followed those, and proposed 3 routes. The meta-GGA r²SCAN took a single point at each one's top, and relaxed the ends of each, with all atoms free in a fixed lattice. It ran a climbing-image nudged elastic band of five inner images on 2 of them, and the one with about the lowest top is given, with a preference for the named bonds and for low ends. The screened hybrid HSE06 then relaxed that route's ends and band again. The values in the double range-separated hybrid HISS are single points on HSE06's structures. A charge's periodic images are removed by this study's own solution of Komsa and Pasquarello's model for layered dielectrics. A band edge is the bulk's in the same functional, lined up by the potential in its layer. Every functional's start, top and end were solved with a search for lower electronic states. This is one step at one site of one model, and another mechanism can be lower. The energies have no vibrations, tunnelling or temperature.", "known_errors": "Against 10 measured activation energies of H₂'s reaction with dangling bonds and of the H's loss, with zero-point terms, HSE06 was 0.35 eV off on average (16% of their size). That missed our marks, but beat predicting no change between like cases. The others' mean misses were: HISS 0.36 eV (17%), r²SCAN 0.39 eV (18%). At the Si and Ge of a channel, its barriers counted from H₂ in the gas were on average 0.33 eV too low (21%), and its energies to free an H atom 0.48 eV too high (18%). Some of the measured barriers count from H₂ dissolved in the oxide, which could move that first error by 0.1 eV (6%) either way. Those are all in Si, SiGe, SiC or SiO₂, and no other material's, passivant's or step's energy was checked. In 162 cases drawn at random, a wider search from another seed found a top over 0.1 eV lower in r²SCAN for 11, by up to 1.05 eV (65% of its barrier). In 124 cases, VASP's r²SCAN barrier on the same structures differed by 0.01 eV on average (0.9%). A site alone was relaxed once from the clean stack's structure, with no search for lower forms. ", "notes": ["In HSE06 and r²SCAN the end's H₂ is stretched, so it is bound to the site and not free.", "In r²SCAN another route's start, with the reactants placed otherwise, lies 0.16 eV under this one's, so the barrier from there is that much higher."], "conventions": "The reaction energy is the end's less the start's. Each is this route's own local minimum, with the reactants or the products side by side, and their lowest form can lie well under it. Atoms keep their numbers in the clean stack, but for added ones and the site's own H, which follow those, and z runs across the layers. Each near atom is given in one periodic image, so a bond may cross the cell's edge. An IAO charge is an atom's charge in our DFT code's intrinsic atomic orbitals. This thin cell's gap is wider than the bulk's, so it can hold a carrier on atoms that it would leave in a thick layer.", "bonds_in_HSE06": {"broken": ["Si103–H235", "O135–H236"], "formed": ["H235–H236"]}, "barrier_eV": {"HSE06": 0.65, "HISS": 0.75, "r²SCAN": 0.53}, "reverse_barrier_eV": {"HSE06": 0.15, "HISS": 0.22, "r²SCAN": 0.08}, "reaction_energy_eV": {"HSE06": 0.5, "HISS": 0.53, "r²SCAN": 0.45}, "eV over the neutral dangling bond alone, H₂ in the gas and a hole at the valence edge of Si": {"start": {"HSE06": -0.67, "HISS": -0.9, "r²SCAN": -0.31}, "top": {"HSE06": -0.02, "HISS": -0.15, "r²SCAN": 0.22}, "end": {"HSE06": -0.17, "HISS": -0.37, "r²SCAN": 0.14}}, "agreement_of_the_functionals": {"spread_of_the_barrier": "0.22 eV, or 34% of HSE06's barrier", "all_give_the_reaction_energy_one_sign": true}, "paths": {"HSE06": {"distance_along_it_angstrom": [0.0, 0.35, 0.99, 1.49, 1.95, 2.11, 2.55], "uncorrected_energy_eV": [0.0, 0.03, 0.65, 0.58, 0.53, 0.53, 0.51], "lengths_angstrom": {"Si103–H235": [1.51, 1.51, 1.74, 1.87, 1.89, 1.89, 1.88], "O135–H236": [0.98, 0.99, 1.52, 1.92, 2.28, 2.26, 2.3], "H235–H236": [1.49, 1.42, 0.85, 0.78, 0.78, 0.78, 0.78]}}, "r²SCAN": {"distance_along_it_angstrom": [0.0, 0.63, 0.63, 1.13, 1.98, 2.56, 3.16], "uncorrected_energy_eV": [0.0, 0.06, 0.06, 0.0, 0.54, 0.5, 0.47], "lengths_angstrom": {"Si103–H235": [1.51, 1.5, 1.5, 1.51, 1.76, 1.89, 1.88], "O135–H236": [0.99, 0.98, 0.98, 0.99, 1.57, 2.01, 2.25], "H235–H236": [1.46, 1.72, 1.71, 1.47, 0.83, 0.78, 0.78]}}}, "hydrogen's_vibrations_in_r²SCAN": {"moving_atoms_with_all_others_held": ["H235", "H236"], "harmonic_modes_per_cm": {"start": [413, 540, 566, 1121, 2040, 3091], "top": [144, 277, 623, 820, 1139, 2891], "end": [255, 340, 342, 627, 847, 3792]}, "note": "The top's unstable mode needs atoms that are held here, so it isn't among these, and the top's zero-point term keeps a mode too many.", "zero_point_energy_to_add_eV": {"barrier": {"H": -0.116, "D": -0.082}, "reverse_barrier": {"H": -0.019, "D": -0.014}, "reaction_energy": {"H": -0.097, "D": -0.069}}}, "rates": {"about": "Estimates as (kT/h) exp(−barrier/kT), with any zero-point term above, and with no entropy or tunnelling. They are for atoms that already lie as at that end, so the supply of a reactant isn't in them. A barrier under 0.15 eV has none, nor has a path with no top between its ends, or an end that is held or that lies over a dip. The isotope ratio is from the harmonic partition functions of the modes above. An error of 0.1 eV is a factor of 18 at 125 °C, and of 6 at 400 °C.", "forward at 125 °C": {"log10_per_second": {"HSE06": 6.2, "HISS": 4.9, "r²SCAN": 7.7}, "spread_in_decades": 2.8, "rate_over_that_with_D_for_every_moving_H": 2.1}, "forward at 400 °C": {"log10_per_second": {"HSE06": 9.1, "HISS": 8.4, "r²SCAN": 10.0}, "spread_in_decades": 1.6, "rate_over_that_with_D_for_every_moving_H": 1.4}, "reverse at 125 °C": {"log10_per_second": {"HISS": 10.4}, "rate_over_that_with_D_for_every_moving_H": 1.3}, "reverse at 400 °C": {"log10_per_second": {"HISS": 11.6}, "rate_over_that_with_D_for_every_moving_H": 1.2}}, "electrons_in_HSE06": {"gap of Si, eV": 1.13, "start": {"iao_charges": {"H235": -0.16, "H236": 0.42, "Si103": 0.11, "O135": -0.74}}, "top": {"iao_charges": {"H235": -0.12, "H236": 0.25, "Si103": 0.22, "O135": -0.86}, "localised orbitals over the valence edge of Si": [{"eV": 1.03, "spin": "both", "filling": 0.0, "largest_shares": {"Si103": 0.22, "H236": 0.07, "H235": 0.06, "Si104": 0.05}}]}, "end": {"iao_charges": {"H235": 0.1, "H236": 0.12, "Si103": 0.19, "O135": -0.93}, "localised orbitals over the valence edge of Si": [{"eV": 1.08, "spin": "both", "filling": 0.0, "largest_shares": {"Si103": 0.16, "Si104": 0.04, "Si87": 0.04, "Si88": 0.04}}]}}, "ends_in_HSE06": {"start": [{"atom": "H235", "bonds_angstrom": {"Si103": 1.505}}, {"atom": "H236", "bonds_angstrom": {"O135": 0.985}}, {"atom": "Si103", "bonds_angstrom": {"H235": 1.505, "Si92": 2.336, "Si93": 2.339, "Si104": 2.385}, "bond_angles_degrees": [104.5, 107.3, 107.5, 110.1, 111.4, 115.3]}, {"atom": "O135", "bonds_angstrom": {"H236": 0.985, "Si127": 1.75, "Si191": 1.752}, "bond_angles_degrees": [116.1, 120.1, 121.7]}], "end": [{"atom": "H235", "bonds_angstrom": {"H236": 0.785}}, {"atom": "H236", "bonds_angstrom": {"H235": 0.785}}, {"atom": "Si103", "bonds_angstrom": {"Si92": 2.318, "Si93": 2.322, "Si104": 2.39}, "bond_angles_degrees": [112.8, 113.2, 122.1]}, {"atom": "O135", "bonds_angstrom": {"Si191": 1.627, "Si127": 1.638}, "bond_angles_degrees": [122.8]}]}, "near_atoms_in_HSE06_angstrom": {"start": {"H236": [-0.33, -0.24, 0.52], "H235": [0.25, 0.21, -0.78], "O135": [-0.7, -0.28, 1.43], "Si103": [0.62, 0.59, -2.19], "Si127": [-1.59, 1.13, 1.95], "Si191": [-0.83, -1.81, 2.26], "O209": [-0.9, 2.41, 1.25], "O215": [0.05, -2.86, 1.39], "O115": [2.59, 2.23, -0.33], "O203": [-3.11, 0.92, 1.49], "O109": [-2.63, -2.3, -0.47], "O202": [2.01, 0.93, 2.82], "Si104": [2.31, 2.26, -1.95], "O207": [-2.38, -2.1, 2.22], "Si92": [-1.18, 1.58, -3.31], "Si93": [1.58, -1.24, -3.29], "O205": [-0.16, -1.4, 3.67], "O174": [-1.4, 1.24, 3.5], "Hf134": [3.21, 1.99, 1.53], "Hf144": [1.53, -0.26, 4.52], "Si95": [1.49, 4.19, -3.16], "Si96": [4.06, 1.53, -3.42], "Si87": [0.14, 2.95, -4.71], "Si88": [2.82, 0.11, -4.81]}, "top, those over 0.1 Å from the start": {"H236": [0.0, 0.0, 0.0], "H235": [0.48, 0.14, -0.69], "O135": [-0.67, -0.22, 1.34], "Si103": [0.67, 0.63, -2.34], "Si127": [-1.52, 1.12, 1.88], "Si191": [-0.77, -1.67, 2.16]}, "end, those over 0.1 Å from the start": {"H236": [0.16, 0.1, -0.72], "H235": [0.64, 0.71, -0.6], "Si103": [0.71, 0.69, -2.47], "Si127": [-1.51, 1.09, 1.88], "Si191": [-0.78, -1.67, 2.18], "Si104": [2.38, 2.33, -1.97]}}, "other_routes_in_r²SCAN": ["Its top lies 0.17 eV over the given one's."], "run_times": ["r²SCAN relaxation in our DFT code (234 atoms): 97 s on 16 vCPUs (AMD EPYC).", "r²SCAN single point with a search for lower states in our DFT code, 5 runs (233 to 235 atoms): 191 to 543 s each on 16 vCPUs (AMD EPYC, Intel Xeon, Intel Xeon Platinum 8488C).", "sketches of the reaction's routes from a model of springs: 3 s on 2 vCPUs (Intel Xeon).", "searches for saddles and their ends with a learned potential, and not DFT (235 atoms): 35 s on one shared H100.", "r²SCAN single point in our DFT code, 3 runs (235 atoms): 44 to 80 s each on 16 vCPUs (AMD EPYC 9R45, Intel Xeon 6975P-C).", "r²SCAN relaxation of a reaction's end in our DFT code, 7 runs (233 to 235 atoms): 114 to 381 s each on 16 vCPUs (AMD EPYC, Intel Xeon).", "r²SCAN elastic band in our DFT code, 2 runs (235 atoms): 1,080 to 3,138 s each on 16 vCPUs (Intel Xeon).", "HSE06 relaxation in our DFT code (234 atoms): 419 s on 16 vCPUs (AMD EPYC).", "HSE06 single point with a search for lower states in our DFT code, 2 runs (233 to 234 atoms): 37 to 46 s each on one H200.", "HSE06 relaxation of a reaction's end in our DFT code, 2 runs (235 atoms): 473 to 637 s each on 16 vCPUs (Intel Xeon).", "HSE06 elastic band in our DFT code (235 atoms): 2,139 s on 32 vCPUs (AMD EPYC).", "HSE06 single point with a search for lower states in our DFT code, 3 runs (235 atoms): 851 to 1,826 s each on 32 vCPUs (AMD EPYC, Intel Xeon).", "HSE06 relaxation of a reaction's end in our DFT code (233 atoms): 24 s on one H200.", "HISS single point with a search for lower states in our DFT code, 3 runs (235 atoms): 981 to 3,076 s each on 32 vCPUs (AMD EPYC, Intel Xeon).", "HISS single point with a search for lower states in our DFT code (234 atoms): 94 s on one H100.", "HISS single point with a search for lower states in our DFT code (233 atoms): 55 s on one H200.", "r²SCAN displacements of hydrogen in our DFT code, 3 runs (235 atoms): 395 to 577 s each on 16 vCPUs (AMD EPYC 9R45, Intel Xeon)."]}